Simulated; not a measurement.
{"formula": "CuAuS", "space_group": "Cmcm", "property": "Mössbauer parameters", "of": {"nucleus": "197Au"}, "method": {"name": "r²SCAN", "program": "dft", "known_error": "Those of linear gold(I) were 11 to 38% too small, and those of square-planar gold(III) up to 1.9 mm/s off, most of all where the measured one is near zero."}, "notes": ["Spin–orbit coupling is left out, which can move the gradients at and beside Au. In our tests it moved some heavy elements' by next to nothing, and Bi's in Bi₂Se₃ by over half.", "The line was fitted to shifts from −1.47 to +2.45 mm/s, so one outside that range may be further off.", "The remaining notes are on the crystal's structure and ground state.", "r²SCAN puts Cu's and Ag's filled d levels too high, so such a compound's gap is typically 0.6 to 1.1 eV too narrow, and can close."], "values": {"sites": {"Au": {"isomer_shift_mm_per_s": null, "quadrupole_splitting_mm_per_s": -4.47, "Vzz_1e21_V_per_m2": -42.1, "asymmetry": 0.12, "Vzz_axis": "towards a neighbouring S"}}}, "structure": {"cell": {"a": 4.121, "b": 8.576, "c": 6.991}, "sites": [["Cu", "4c", 0, 0.2377, 0.25], ["Au", "4a", 0, 0, 0], ["S", "4c", 0, 0.8218, 0.25]], "relaxed_in": "r²SCAN", "starting_structure": "a calculated one from the Alexandria database"}, "ground_state": {"method": "r²SCAN", "program": "dft", "energy_above_hull_meV_per_atom": 40, "magnetic_order": "none"}, "notes_on_the_results": {"notes": ["The parameters are for atoms at rest. Velocities are for the γ ray of 77.3 keV. The splitting has the sign of eQVzz, for the ground level's tabulated quadrupole moment Q of +547 mb (Stone, IAEA, INDC(NDS)-0833, 2021).", "At Au the isomer shift comes out as +2.83 mm/s.", "By Löwdin's projections in the DFT code, Au's d orbitals hold 9.67 electrons, and dxy + dx²−y² − (dxz + dyz)/2 − dz² is +0.26, with z along the axis of Vzz. These counts move charge from anions to cations, so they compare only between sites with like neighbours, and to about 0.03 electron. A positive imbalance makes Vzz more positive, but uneven p orbitals, which aren't counted, often outweigh it.", "The isomer shift is against a source in Pt, from the density at the nucleus by a straight line that is fitted to the measured shifts of 12 sites. It misses those by nearly a fifth of their range, so the shift isn't given as a value."]}, "run_times": {"this_property": ["r²SCAN single point with electric field gradients (6 atoms, 400 k-points): 17 s on 4 vCPUs (Intel Xeon).", "r²SCAN single point (6 atoms, 400 k-points): 16 s on 4 vCPUs (AMD EPYC).", "Together these used 2.2 vCPU-minutes."]}}